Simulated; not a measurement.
{"formula": "ScMgZn11", "space_group": "C2/m", "property": "relaxed structure and formation energy", "method": {"name": "r²SCAN", "program": "dft", "known_error": "On alloys and other crystals with few anions or none in our tests, it missed measured formation enthalpies by 0.05 eV per atom and volumes by 1.5% on average. Its competing phases and elements may have used any of our builds. Put on one zero, their energies agreed within 0.13 meV per atom in nine of ten, but about one magnetic run in fifty ended in another state."}, "notes": ["A learned potential took the relaxation's first steps, and DFT finished it. No distortion of lower symmetry was looked for, except any that an order of spins or orbitals brings, so the crystal may be unstable against one.", "The hull is built from a list of measured and predicted phases of these elements, in the same method. Most of those were relaxed by a learned potential and then loosely by DFT, which in a few left the potential's cell as it was.", "In our tests the cohesive energies of 22 transition metals missed by 0.4 eV per atom on average, and a compound carries its elements' errors in proportion.", "The states at the Fermi level are averaged over about 0.1 eV.", "A label such as Zn1 counts that element's sites, in the structure's order.", "The formation energy is relative to hcp Sc (ferromagnetic in r²SCAN, unlike the real metal; the moments lower that metal by about 40 meV per Sc atom), hcp Mg and hcp Zn.", "Our list of phases has no other structure of this formula, so none was compared."], "structure": {"cell": {"a": 5.22, "b": 12.208, "c": 6.716, "beta": 112.34}, "sites": [["Sc", "2a", 0, 0, 0], ["Mg", "2c", 0, 0, 0.5], ["Zn", "2d", 0, 0.5, 0.5], ["Zn", "4e", 0.25, 0.25, 0], ["Zn", "8j", 0.0994, 0.3921, 0.2106], ["Zn", "8j", 0.1832, 0.179, 0.3472]], "relaxed_in": "r²SCAN", "before_relaxation": {"source": "a calculated one from the Alexandria database", "space_group": "C2/m", "cell": {"a": 5.338, "b": 12.394, "c": 6.778, "beta": 112.79}, "sites": [["Sc", "2a", 0, 0, 0], ["Mg", "2c", 0, 0, 0.5], ["Zn", "2d", 0, 0.5, 0.5], ["Zn", "4e", 0.25, 0.25, 0], ["Zn", "8j", 0.0999, 0.3921, 0.2109], ["Zn", "8j", 0.1805, 0.1777, 0.3474]]}}, "values": {"formation_energy_eV_per_atom": -0.133, "energy_above_hull_meV_per_atom": 61, "cohesive_energy_eV_per_atom": 1.82, "band_gap_eV": 0.0, "states_at_fermi_level_per_eV_per_atom": 0.2, "unenhanced_sommerfeld_coefficient_mJ_per_K2_per_mol_of_atoms": 0.46, "density_g_per_cm3": 6.62, "volume_Å3_per_atom": 15.22, "magnetic_order": "none", "dimensions_of_bonding": 3, "is_polar": false, "nearest_neighbours_Å": {"Zn–Zn": 2.52, "Mg–Zn": 2.61, "Sc–Zn": 3.07}, "neighbours": {"Sc": "18 Zn at 3.07 to 3.38 Å and 2 Mg at 3.36 Å", "Mg": "10 Zn (6 at 2.61 and 4 at 2.74 Å) and 2 Sc at 3.36 Å [icosahedron]", "Zn1": "8 Zn (4 at 2.56 and 4 at 2.70 Å), 2 Mg at 2.61 Å and 2 Sc at 3.38 Å [icosahedron]", "Zn2": "10 Zn at 2.52 to 2.70 Å and 2 Sc at 3.32 Å [icosahedron]", "Zn3": "9 Zn at 2.52 to 2.96 Å, 1 Mg at 2.61 Å and 2 Sc at 3.19 and 3.22 Å [distorted icosahedron]", "Zn4": "11 Zn at 2.57 to 3.16 Å, 1 Mg at 2.74 Å and 1 Sc at 3.07 Å"}, "lowest_mixture_of_other_formulas": [{"formula": "Sc2Zn17", "space_group": "R-3m", "share_of_atoms": 0.626, "formation_energy_eV_per_atom": -0.212, "structure_is_by_analogy": true}, {"formula": "MgZn2", "space_group": "P6_3/mmc", "share_of_atoms": 0.231, "formation_energy_eV_per_atom": -0.165, "structure_is_from": "the Materials Project"}, {"formula": "ScZn12", "space_group": "I4/mmm", "share_of_atoms": 0.143, "formation_energy_eV_per_atom": -0.163, "structure_is_from": "the Materials Project"}], "energy_above_that_mixture_meV_per_atom": 61}, "notes_on_the_results": {"notes": ["No lower state came from starting with parallel or opposed spins."]}, "run_times": {"relaxation_and_ground_state": ["The learned potential PET-MAD, first guess at the structure, which DFT may not use (13 atoms): 23 s on 4 vCPUs (AMD EPYC).", "r²SCAN single point, 2 runs (13 atoms): 13 s (192 k-points, light settings) and 16 s (48 k-points, spin-polarised) on 4 vCPUs (AMD EPYC).", "r²SCAN single point, 8 runs: from 10 s (13 atoms, 192 k-points, spin-polarised, light settings) to 27 s (26 atoms, 96 k-points, spin-polarised, light settings) on 16 vCPUs (AMD EPYC), summing to 2.1 min.", "r²SCAN relaxation, 2 runs (13 atoms): 16 s (240 k-points, 6 steps) and 29 s (450 k-points, 4 steps) on 16 vCPUs (AMD EPYC).", "r²SCAN single point with band energies (13 atoms, 240 k-points, bands at 338 k-points): 18 s on 16 vCPUs (AMD EPYC).", "Together these used 54 vCPU-minutes."]}}